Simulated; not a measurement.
{"property": "hyperfine couplings of a paramagnetic defect, as ESR and ENDOR would see them", "host": "α-quartz SiO₂", "formula": "SiO2", "defect": "C on a site of Si next to C on a site of Si", "symbol": "C_Si–C_Si", "charge": 1, "spin_S": "1/2", "method": "Every coupling is calculated by DFT, and not measured, in the plane-wave PAW program VASP 6.6.1 (a patched build), with the tensors as in Szász, Hornos, Marsman and Gali (Phys. Rev. B 88, 075202). Each is under its method's name: the screened hybrid HSE06; DD-PBE0, an unscreened hybrid with a share of 1/ε∞ = 0.417 of exact exchange (with ε∞ from r²SCAN in our DFT code); the meta-GGA r²SCAN; or the GGA PBEsol. With less exact exchange a trapped carrier tends to spread further. The cell has 144 sites, on r²SCAN's lattice from our DFT code, with the Γ point alone, a cutoff of 400 eV and the PAW files C, O and Si_GW. The starting structure and the spin came from an earlier search over sites, shapes and spins, in r²SCAN and HSE06 in our DFT code. HSE06 relaxed it at that spin, aiming at forces under 0.05 eV/Å. Each method was then made self-consistent at that one structure and spin, from HSE06's orbitals. The contact term includes VASP's perturbative term for the core's polarisation at C and O, which VASP finds with a GGA's potential in every method. It leaves out the frozen core's polarisation at Si. The calculation is scalar-relativistic, with no spin–orbit coupling, and so has no g shift and no orbital term. It has no vibrations either. Nuclear spins, moments and abundances are from EasySpin's table, after Stone (IAEA INDC(NDS)-0658 and 0650).", "lab_check": "For nuclei other than transition-metal guests' own, the method passed its check against 73 measured couplings of 45 centres: HSE06's median error in a coupling's size was 7%, with 65 within 30%. DD-PBE0's was 7%, r²SCAN's 10% and PBEsol's 19%. HSE06's median error in 16 measured quadrupole couplings' sizes was 8%, and 58 of 71 centres had the point group of their source's model. Signs weren't checked, and many of the measured values were read from abstracts or from others' tables. Another 8 measured centres have no finished calculation.", "known_error": "In tests in HSE06 on a few centres, the largest coupling of the atom with the most spin changed by up to 7% in a cell twice as large (5 centres, in SiC, AlN, Si₃N₄ and HfO₂), by up to 3% with a higher cutoff and finer grids (9 centres), and by under 1% when relaxed further (10). In the first two of those tests, weaker couplings changed by up to 11% and 6%. All of those were at the Γ point. For five more centres in smaller cells of InGaZnO₄, In₂O₃ and ZnO, three of them at a mean-value point, the higher cutoff and finer grids changed none by over 4%. In narrower gaps the spin reaches further, and the errors are larger: for Se⁺ in Si, in PBEsol, 512 sites on a mesh changed the nearest Si's coupling by about 20%, and a weaker one by over a factor of two. Each PAW file was tested on a few small radicals or free ions, against all-electron X2C in PySCF in the same functional, with the coupling's operator by our own code. Each isotope below has VASP's error in a for the worst test with s-like spin, and for the worst with pure p or d spin, whose a comes from polarisation alone, where there was such a test. Those errors are percentages of the all-electron HSE06 value, and a positive one lies on the side away from zero. With p or d spin, much of r²SCAN's and PBEsol's difference from HSE06 in a is this error in the core's treatment, so b and the atoms' spins compare the functionals more fairly. The field gradients weren't tested in that way. Quadrupole couplings of B, Zn, Ga, Ge and In may be somewhat off. Searching 61 defects again, with three times the random moves, found a lower state at 7 of their 183 stable charges (4%).", "definitions": "Couplings are for H = S·A·I, with the state's whole spin S, and include the sign of the isotope's magnetic moment. The isotropic part a is the contact term. The axial part b is half of the dipolar principal value of largest size, so an axial tensor has a + 2b along its axis and a − b across it. At g = 2, 28.0 MHz splits a line by 1 mT. Vzz is the electric field gradient's principal value of largest size, and η is |Vxx − Vyy|/|Vzz|. In the methods other than HSE06, b and Vzz are from the principal values whose axes lie nearest to HSE06's. An atom's spin is the net spin, in electrons, of all the space that is nearer to it than to any other atom, so a vacancy's is shared among its neighbours. The parts by angular momentum are those within its PAW sphere, which misses much of a diffuse orbital and can take in some of a neighbour's. Places are in Å from the defect's middle. They and the axes are in the Cartesian frame of the primitive cell below. A small v is a vacancy.", "structure_in_HSE06": {"in_words": "One C lies 0.62 Å from a 4-fold site of Si, with 3 O at 1.27 to 1.28 Å. One C lies 0.76 Å from a 4-fold site of Si, with 3 O at 1.20 to 1.34 Å. Those two atoms are 3.80 Å apart.", "atoms_as_element_x_y_z_spin": ["C 1.23 0.28 -1.43 0.00", "C -1.23 -0.28 1.43 0.00", "O -0.23 -0.31 0.75 0.00", "O 2.13 0.35 -0.53 0.00", "O 0.54 1.33 -1.65 0.00", "O 1.01 -0.77 -2.13 0.00", "O -2.06 -1.31 1.51 0.00", "O -1.61 0.77 2.15 0.00", "O -2.66 0.61 -0.57 0.94"]}, "spin_on_all_atoms_by_element": {"HSE06": {"C": 0.0, "O": 1.0, "Si": 0.0}, "DD-PBE0": {"C": 0.0, "O": 1.0, "Si": 0.0}, "r²SCAN": {"C": 0.0, "O": 1.0, "Si": 0.0}, "PBEsol": {"C": 0.0, "O": 1.0, "Si": 0.0}}, "isotopes": {"¹³C": {"I": "1/2", "γ/2π_MHz/T": 10.708, "natural_abundance_percent": 1.07, "tests_on_radicals": {"with s-like spin": {"all_electron_a_in_HSE06_MHz": 288, "VASP's_error_percent": {"HSE06": 1, "r²SCAN": 9, "PBEsol": 5}}, "with pure p spin": {"all_electron_a_in_HSE06_MHz": 83.2, "VASP's_error_percent": {"HSE06": 5, "r²SCAN": 40, "PBEsol": 19}}, "VASP's_error_in_b_in_HSE06_percent": 3}}, "¹⁷O": {"I": "5/2", "γ/2π_MHz/T": -5.774, "Q_barn": -0.0256, "natural_abundance_percent": 0.038, "tests_on_radicals": {"with s-like spin": {"all_electron_a_in_HSE06_MHz": -275, "VASP's_error_percent": {"HSE06": 3, "r²SCAN": 15, "PBEsol": 6}}, "with pure p spin": {"all_electron_a_in_HSE06_MHz": -58.8, "VASP's_error_percent": {"HSE06": 5, "r²SCAN": 69, "PBEsol": 19}}, "VASP's_error_in_b_in_HSE06_percent": 2}}, "²⁹Si": {"I": "1/2", "γ/2π_MHz/T": -8.465, "natural_abundance_percent": 4.6832, "tests_on_radicals": {"with s-like spin": {"all_electron_a_in_HSE06_MHz": -416, "VASP's_error_percent": {"HSE06": 1, "r²SCAN": -5, "PBEsol": 2}}, "with pure p spin": {"all_electron_a_in_HSE06_MHz": -145, "VASP's_error_percent": {"HSE06": 3, "r²SCAN": -15, "PBEsol": 8}}, "VASP's_error_in_b_in_HSE06_percent": -1}}}, "about_the_shells": "No symmetry was imposed on the runs. The approximate point group has those of the crystal's operations that keep the nearby atoms within 0.07 Å (0.2 Å in a flexible network, if its bonds match), and the main spins and their couplings within 15%, in HSE06 or on a mesh if one was run. Spins and tensors are averaged over it, since the supercell and its k-point often have less symmetry than the defect. Where they split like nuclei by more than that, the group found is too low. A shell is the nuclei of one element that lie about as far from the defect's middle and whose principal values match within about 5% of the largest, by symmetry or by chance. Its values are their mean, and its place, neighbours and axis are those of one of them. Only the defect's own atoms, those with the most spin and the most strongly coupled are given, and none that lies nearly as close to the defect's image in the next cell. The values are for one frozen structure, whose spin can be gathered on fewer atoms than ESR finds. A real centre that hops or tunnels between like distortions shows their average, and one on another of the host's sites may differ.", "approximate_point_group": "C1", "shells": [{"nucleus": "¹³C", "count": 1, "role": "the defect's own", "place_Å": "-1.23 -0.28 1.43", "from_the_nearest_atom_with_the_most_spin_Å": 2.62, "neighbours": "3 O at 1.20 to 1.34 Å", "spin_on_each_atom": {"HSE06": -0.001, "DD-PBE0": -0.001, "r²SCAN": -0.001, "PBEsol": -0.001}, "isotropic_a_MHz": {"HSE06": -0.13, "DD-PBE0": -0.09, "r²SCAN": -0.27, "PBEsol": -0.92}, "core's_part_of_a_in_HSE06_MHz": 0.02, "axial_b_MHz": {"HSE06": 0.92, "DD-PBE0": 0.94, "r²SCAN": 0.9, "PBEsol": 0.74}, "principal_values_in_HSE06_MHz": [1.71, -1.09, -1.01], "axis_of_b_in_HSE06": "0.55 -0.30 0.78"}, {"nucleus": "¹³C", "count": 1, "role": "the defect's own", "place_Å": "1.23 0.28 -1.43", "from_the_nearest_atom_with_the_most_spin_Å": 3.99, "neighbours": "3 O at 1.27 to 1.28 Å", "spin_on_each_atom": {"HSE06": 0.0, "DD-PBE0": 0.0, "r²SCAN": 0.0, "PBEsol": 0.0}, "isotropic_a_MHz": {"HSE06": 0.0, "DD-PBE0": 0.0, "r²SCAN": 0.0, "PBEsol": 0.0}, "core's_part_of_a_in_HSE06_MHz": 0.0, "axial_b_MHz": {"HSE06": 0.29, "DD-PBE0": 0.3, "r²SCAN": 0.29, "PBEsol": 0.27}, "principal_values_in_HSE06_MHz": [0.58, -0.3, -0.29], "axis_of_b_in_HSE06": "0.98 -0.07 -0.20"}, {"nucleus": "¹⁷O", "count": 1, "role": "the one with the most spin in HSE06", "place_Å": "-2.66 0.61 -0.57", "neighbours": "1 Si at 1.66 Å", "spin_on_each_atom": {"HSE06": 0.937, "DD-PBE0": 0.955, "r²SCAN": 0.915, "PBEsol": 0.842}, "spin_in_its_sphere_in_HSE06": {"s": 0.012, "p": 0.724}, "isotropic_a_MHz": {"HSE06": -37.7, "DD-PBE0": -47.7, "r²SCAN": -92.6}, "core's_part_of_a_in_HSE06_MHz": 113, "axial_b_MHz": {"HSE06": -136, "DD-PBE0": -137, "r²SCAN": -134, "PBEsol": -121}, "principal_values_in_HSE06_MHz": [-309, 98.7, 97.0], "axis_of_b_in_HSE06": "-0.30 0.91 0.29", "quadrupole_coupling_eQVzz/h_MHz": {"HSE06": -16.0, "DD-PBE0": -16.2, "r²SCAN": -15.6, "PBEsol": -14.1}, "η_in_HSE06": 0.49}, {"nucleus": "²⁹Si", "count": 1, "place_Å": "-4.19 0.20 -1.06", "from_the_nearest_atom_with_the_most_spin_Å": 1.66, "neighbours": "4 O at 1.60 to 1.66 Å", "spin_on_each_atom": {"HSE06": 0.0, "DD-PBE0": 0.0, "r²SCAN": -0.004, "PBEsol": -0.003}, "spin_in_its_sphere_in_HSE06": {"s": -0.005, "p": -0.008, "d": 0.005}, "isotropic_a_MHz": {"HSE06": 40.4, "DD-PBE0": 42.3, "r²SCAN": 42.5, "PBEsol": 40.4}, "axial_b_MHz": {"HSE06": -0.82, "DD-PBE0": -0.66, "r²SCAN": -0.67, "PBEsol": -0.82}, "principal_values_in_HSE06_MHz": [42.0, 40.5, 38.8]}, {"nucleus": "¹⁷O", "count": 1, "place_Å": "-4.02 -0.97 -2.14", "from_the_nearest_atom_with_the_most_spin_Å": 2.61, "neighbours": "2 Si at 1.61 Å", "spin_on_each_atom": {"HSE06": 0.034, "DD-PBE0": 0.025, "r²SCAN": 0.045, "PBEsol": 0.067}, "spin_in_its_sphere_in_HSE06": {"s": 0.001, "p": 0.031}, "isotropic_a_MHz": {"HSE06": -1.49, "DD-PBE0": -2.88, "r²SCAN": -3.15, "PBEsol": 0.78}, "core's_part_of_a_in_HSE06_MHz": 5.39, "axial_b_MHz": {"HSE06": -6.83, "DD-PBE0": -5.39, "r²SCAN": -8.66, "PBEsol": -11.7}, "principal_values_in_HSE06_MHz": [-15.2, 5.41, 5.27], "axis_of_b_in_HSE06": "0.77 0.32 0.55", "quadrupole_coupling_eQVzz/h_MHz": {"HSE06": -5.36, "DD-PBE0": -5.53, "r²SCAN": -5.01, "PBEsol": -4.81}, "η_in_HSE06": 0.37}, {"nucleus": "¹⁷O", "count": 1, "place_Å": "-4.82 1.53 -1.69", "from_the_nearest_atom_with_the_most_spin_Å": 2.6, "neighbours": "2 Si at 1.60 to 1.61 Å", "spin_on_each_atom": {"HSE06": 0.015, "DD-PBE0": 0.011, "r²SCAN": 0.02, "PBEsol": 0.03}, "spin_in_its_sphere_in_HSE06": {"s": 0.001, "p": 0.013}, "isotropic_a_MHz": {"HSE06": -8.6, "DD-PBE0": -8.19, "r²SCAN": -10.3, "PBEsol": -7.91}, "core's_part_of_a_in_HSE06_MHz": 2.07, "axial_b_MHz": {"HSE06": -3.09, "DD-PBE0": -2.45, "r²SCAN": -4.05, "PBEsol": -5.25}, "principal_values_in_HSE06_MHz": [-14.8, -5.74, -5.29], "axis_of_b_in_HSE06": "0.83 0.21 0.51", "quadrupole_coupling_eQVzz/h_MHz": {"HSE06": -5.35, "DD-PBE0": -5.48, "r²SCAN": -5.04, "PBEsol": -4.91}, "η_in_HSE06": 0.31}, {"nucleus": "²⁹Si", "count": 1, "place_Å": "-5.67 2.19 -2.89", "from_the_nearest_atom_with_the_most_spin_Å": 4.11, "neighbours": "4 O at 1.61 Å", "spin_on_each_atom": {"HSE06": 0.001, "DD-PBE0": 0.001, "r²SCAN": 0.001, "PBEsol": 0.001}, "spin_in_its_sphere_in_HSE06": {"p": 0.001}, "isotropic_a_MHz": {"HSE06": -1.9, "DD-PBE0": -1.69, "r²SCAN": -2.11, "PBEsol": -1.58}, "axial_b_MHz": {"HSE06": -0.46, "DD-PBE0": -0.42, "r²SCAN": -0.5, "PBEsol": -0.5}, "principal_values_in_HSE06_MHz": [-2.82, -1.47, -1.41], "axis_of_b_in_HSE06": "0.52 -0.53 0.67"}, {"nucleus": "²⁹Si", "count": 1, "place_Å": "-3.09 -2.13 -2.78", "from_the_nearest_atom_with_the_most_spin_Å": 3.53, "neighbours": "4 O at 1.61 Å", "spin_on_each_atom": {"HSE06": 0.0, "DD-PBE0": 0.0, "r²SCAN": 0.0, "PBEsol": 0.0}, "isotropic_a_MHz": {"HSE06": 1.3, "DD-PBE0": 1.18, "r²SCAN": 1.75, "PBEsol": 1.97}, "axial_b_MHz": {"HSE06": -0.43, "DD-PBE0": -0.4, "r²SCAN": -0.46, "PBEsol": -0.53}, "principal_values_in_HSE06_MHz": [1.76, 1.68, 0.44], "axis_of_b_in_HSE06": "0.14 0.76 0.64"}], "agreement_between_methods": {"about": "Each is against HSE06. The overlap is 1 − Σ|s − s′|/Σ(|s| + |s′|) over all atoms, and is 1 where their spins are the same. The counts and the mean are over the shells above that have a principal value of 5 MHz or more in HSE06, and the mean is of the changes' sizes, in the principal value whose axis lies nearest to that of HSE06's largest.", "DD-PBE0": {"overlap_of_the_atoms'_spins": 0.98, "shells_with_the_same_sign_of_a": "4 of 4", "same_strongest_shell": true, "mean_change_in_the_largest_principal_value_percent": 7}, "r²SCAN": {"overlap_of_the_atoms'_spins": 0.97, "shells_with_the_same_sign_of_a": "4 of 4", "same_strongest_shell": true, "mean_change_in_the_largest_principal_value_percent": 20}, "PBEsol": {"overlap_of_the_atoms'_spins": 0.9, "shells_with_the_same_sign_of_a": "3 of 4", "same_strongest_shell": true, "mean_change_in_the_largest_principal_value_percent": 22}}, "host_crystal": {"space_group": "P3_221", "primitive_cell_Å": ["4.9192 0.0000 0.0000", "-2.4596 4.2602 0.0000", "0.0000 0.0000 5.4160"], "supercell_matrix": [[-2, 1, 0], [-2, -3, 0], [2, 1, 2]], "nearest_image_Å": 13}, "run_times": ["a rough start in PBEsol or PBEsol+U, an HSE06 relaxation, and the couplings in HSE06 and then in the three other methods, in VASP (144 atoms): 4,945 s on 16 vCPUs (Intel Xeon)."]}